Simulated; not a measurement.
{"formula": "La2ZnO4", "space_group": "C2/m", "property": "quasiparticle band gap", "method": {"name": "G₀W₀ from r²SCAN, without phonons or spin–orbit coupling, but for the values that name the coupling", "program": "dft", "known_error": "In our tests on 25 oxides such as SnO₂, CaO and LaAlO₃, G₀W₀ from r²SCAN missed 12 measured band gaps by 0.4 eV on average, either way, and lay 0.3 above 13 edges of absorption."}, "notes": ["r²SCAN puts the empty f levels of La among the d levels and mixes the two, which GW on fixed orbitals can't undo. Where those states form the conduction bottom, the gap can come out too wide. In our tests on eleven such crystals, a start from HSE06 gave from 0.7 eV less to 0.5 more than one from r²SCAN, and 0.2 less in the median, where in other wide gaps it gives 0.2 to 0.5 more.", "For the gap with spin–orbit coupling, each band edge is moved as the coupling moves it in r²SCAN.", "Excitons absorb light below this gap: by some tens of meV in a covalent semiconductor, by up to several tenths of an eV in an oxide, and by 1 to 4 eV where molecular ions or separate groups, such as NO₂⁻ or VO₄³⁻, hold them.", "The DFT code gives the quasiparticle levels, and our own scripts extrapolate them in plane waves and k-points and interpolate them onto a denser mesh of k-points.", "Coordinates of k are in the reciprocal axes of the conventional cell."], "caution": "The crystal's structure or ground state is in some doubt; see the notes after the results.", "structure": {"cell": {"a": 13.957, "b": 3.816, "c": 10.078, "beta": 118.47}, "sites": [["La", "4i", 0.1161, 0, 0.4512], ["La", "4i", 0.3482, 0, 0.1868], ["Zn", "4i", 0.341, 0, 0.7846], ["O", "4i", 0.0756, 0, 0.6561], ["O", "4i", 0.2588, 0, 0.3637], ["O", "4i", 0.2907, 0, 0.9221], ["O", "4i", 0.4447, 0, 0.7211]], "relaxed_in": "r²SCAN", "starting_structure": "a guess, made by putting other elements into another crystal's structure, and relaxing or resizing it with learned potentials"}, "values": {"band_gap_eV": 5.04, "gap_type": "indirect, but nearly direct", "valence_top_at": "zone-boundary point k = (0, 0, 0.5)", "conduction_bottom_at": "Γ", "least_direct_gap_eV": 5.11, "least_direct_gap_at": "Γ", "numerical_error_eV": 0.09, "quasiparticle_weight_at_valence_top": 0.76, "quasiparticle_weight_at_conduction_bottom": 0.83, "gap_between_the_same_states_in_r²SCAN_eV": 3.57, "gap_between_the_same_states_with_bare_exchange_eV": 12.3, "band_gap_with_spin_orbit_eV": 5.04, "least_direct_gap_with_spin_orbit_eV": 5.11}, "ground_state": {"method": "r²SCAN", "program": "dft", "energy_above_hull_meV_per_atom": 47, "band_gap_eV": 3.57, "magnetic_order": "none"}, "notes_on_the_results": {"notes": ["On 30 k-points, with the screening and the empty bands cut off at 100 eV, G₀W₀'s gap is an unconverged 4.52 eV. Extrapolating the mesh, from 16 and 30 points, changes that by 0.00 eV. Extrapolating the basis, by runs with harder PAW files and cutoffs of up to 260 eV on a coarser mesh, and by a remainder that is fitted to higher cutoffs in small cells, changes it by +0.52 eV. The numerical error is about ±0.09 eV, mostly from the basis.", "Spin–orbit coupling changes r²SCAN's gap by under 0.02 eV.", "The remaining notes are on the crystal's structure and ground state.", "Another structure of this formula, one from the Materials Project in space group Pnma, lies 10 meV per atom below the crystal."]}, "run_times": {"this_property": ["G₀W₀@r²SCAN quasiparticle energies with their ground state, 4 runs (14 atoms): from 12 s (3 k-points, 594 bands, 100 eV screening cutoff) to 48 s (16 k-points, 594 bands, 100 eV screening cutoff) on 4 vCPUs (AMD EPYC), summing to 2.1 min.", "G₀W₀@r²SCAN quasiparticle energies with their ground state, 2 runs (14 atoms): 30 s (30 k-points, 594 bands, 100 eV screening cutoff) and 47 s (3 k-points, 2,312 bands, 260 eV screening cutoff) on 16 vCPUs (AMD EPYC).", "r²SCAN single point with band energies (14 atoms, 48 k-points, bands at 14 k-points): 14 s on 4 vCPUs (AMD EPYC).", "r²SCAN+SOC single point with band energies (14 atoms, 48 k-points, with a search for the band edges over many further k-points): 15 s on 16 vCPUs (AMD EPYC).", "Together these used 34 vCPU-minutes."]}}